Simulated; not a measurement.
{"formula": "CrPt6Ag", "space_group": "P4/mmm", "property": "relaxed structure and formation energy", "method": {"name": "r²SCAN", "program": "our DFT code", "known_error": "On magnetic metals in our tests, it missed measured formation enthalpies by 0.08 eV per atom and volumes by 2% on average. Its competing phases and elements may have used any of our builds. Put on one zero, their energies agreed within 0.13 meV per atom in nine of ten, but about one magnetic run in fifty ended in another state."}, "notes": ["A learned potential took the relaxation's first steps, and DFT finished it. No distortion of lower symmetry was looked for, except any that an order of spins or orbitals brings, so the crystal may be unstable against one.", "The values with spin–orbit coupling rest on a further run, with no atom moved and the spins started along c. All the others leave it out. In our tests on six compounds, our DFT code and VASP differed by 0.01 eV per atom on average in the coupling's effect on the formation energy.", "The hull is built from a list of measured and predicted phases of these elements, in the same method. Most of those were relaxed by a learned potential and then loosely by DFT, which in a few left the potential's cell as it was.", "In our tests the cohesive energies of 22 transition metals missed by 0.4 eV per atom on average, and a compound carries its elements' errors in proportion.", "The states at the Fermi level are averaged over about 0.1 eV.", "A label such as Pt1 counts that element's sites, in the structure's order.", "The formation energy is relative to antiferromagnetic bcc Cr, fcc Pt and fcc Ag.", "Our list of phases has no other structure of this formula, so none was compared.", "r²SCAN puts the magnetic metals Cr, Fe and Co too low in energy beside many of their compounds, so one that has been made can seem unstable, most of all where that element is among its competing phases. In our tests, the formation energies of CoSb, Co₂P, Zr₂Co, HfCo₂, FeGe, FeSi and Cr₃Si lay about 0.1 to 0.2 eV per atom above measured ones, but those of Pt's alloys with Cr or Fe (CrPt₃, FePt, FePt₃ and Fe₃Pt) lay about as far below.", "r²SCAN can give a metal moments that are too large, or that the real one lacks, and can choose the wrong order."], "values": {"formation_energy_eV_per_atom": -0.178, "energy_above_hull_meV_per_atom": 22, "cohesive_energy_eV_per_atom": 5.23, "band_gap_eV": 0.0, "states_at_fermi_level_per_eV_per_atom": 0.97, "unenhanced_sommerfeld_coefficient_mJ_per_K2_per_mol_of_atoms": 2.29, "density_g_per_cm3": 18.17, "volume_Å3_per_atom": 15.2, "magnetic_order": "antiferromagnetic", "kind_of_order_is_decided_in_this_method": true, "net_moment_μB_per_formula_unit": 0.0, "formation_energy_with_spin_orbit_eV_per_atom": -0.16, "band_gap_with_spin_orbit_eV": 0.0, "states_at_fermi_level_with_spin_orbit_per_eV_per_atom": 0.99, "dimensions_of_bonding": 3, "is_polar": false, "nearest_neighbours_Å": {"Cr–Pt": 2.73, "Pt–Pt": 2.73, "Pt–Ag": 2.78}, "neighbours": {"Cr": "12 Pt (8 at 2.73 and 4 at 2.78 Å) [cuboctahedron]", "Pt1": "8 Pt at 2.73 Å and 4 Cr at 2.78 Å [cuboctahedron]", "Pt2": "4 Ag at 2.78 Å and 8 Pt at 2.83 Å [cuboctahedron]", "Pt3": "2 Cr at 2.73 Å, 8 Pt (2 at 2.73, 4 at 2.78 and 2 at 2.83 Å) and 2 Ag at 2.83 Å [cuboctahedron]", "Ag": "12 Pt (4 at 2.78 and 8 at 2.83 Å) [cuboctahedron]"}, "shortest_distances_of_other_pairs_Å": {"Cr–Ag": 3.93, "Cr–Cr": 3.93, "Ag–Ag": 3.93}, "lowest_mixture_of_other_formulas": [{"formula": "CrPt5", "space_group": "Cmmm", "share_of_atoms": 0.75, "formation_energy_eV_per_atom": -0.239, "structure_is_from": "Alexandria"}, {"formula": "PtAg", "space_group": "R-3m", "share_of_atoms": 0.25, "formation_energy_eV_per_atom": -0.082, "structure_is_from": "the Materials Project"}], "energy_above_that_mixture_meV_per_atom": 22}, "structure": {"cell": {"a": 3.934, "c": 7.855}, "sites": [["Cr", "1a", 0, 0, 0], ["Pt", "1c", 0.5, 0.5, 0], ["Pt", "1d", 0.5, 0.5, 0.5], ["Pt", "4i", 0, 0.5, 0.2405], ["Ag", "1b", 0, 0, 0.5]], "relaxed_in": "r²SCAN", "before_relaxation": {"source": "a calculated one from the Alexandria database", "space_group": "P4/mmm", "cell": {"a": 3.963, "c": 7.88}, "sites": [["Cr", "1a", 0, 0, 0], ["Pt", "1c", 0.5, 0.5, 0], ["Pt", "1d", 0.5, 0.5, 0.5], ["Pt", "4i", 0, 0.5, 0.2385], ["Ag", "1b", 0, 0, 0.5]]}}, "run_times": {"relaxation_and_ground_state": ["The learned potential PET-OMat, first guess at the structure, which DFT may not use (8 atoms): 9 s on 4 vCPUs (AMD EPYC).", "Our DFT code, r²SCAN single point, 9 runs: from 10 s (8 atoms, 64 k-points, spin-polarised) to 47 s (16 atoms, 192 k-points, spin-polarised, light settings) on 4 vCPUs, summing to 3.6 min.", "Our DFT code, r²SCAN single point, 4 runs (16 atoms, spin-polarised): from 12 s (200 k-points, light settings) to 28 s (392 k-points) on 16 vCPUs (AMD EPYC), summing to 73 s.", "Our DFT code, r²SCAN relaxation (8 atoms, 294 k-points, spin-polarised, 5 steps): 13 s on 16 vCPUs (AMD EPYC).", "Our DFT code, r²SCAN single point (16 atoms, 392 k-points, spin-polarised): 2.2 min on 16 vCPUs (AMD EPYC).", "Our DFT code, r²SCAN single point with band energies (16 atoms, 392 k-points, bands at 111 k-points, spin-polarised): 46 s on 16 vCPUs (AMD EPYC).", "Our DFT code, r²SCAN single point with density of states (16 atoms, 98 k-points, 784-point k-mesh for the density of states, spin-polarised): 24 s on 16 vCPUs (AMD EPYC).", "Our DFT code, r²SCAN+SOC single point with density of states (16 atoms, 98 k-points, 784-point k-mesh for the density of states): 70 s on 16 vCPUs (AMD EPYC).", "Together these used 1.8 vCPU-hours."]}}